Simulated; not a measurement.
{"formula": "ScSb3Te6", "space_group": "R-3m", "property": "point defect", "of": {"defect": "Te vacancy", "site": ["Te", "6c", 0, 0, 0.2133]}, "method": {"name": "DD-RSH-CAM supercell at one k-point, with the atoms relaxed from where r²SCAN+rVV10 left them after a search in PBEsol, and corrected for its size, with r²SCAN+rVV10's changes of energy in a larger supercell of 120 atoms", "program": "VASP 6.6.1, with our DFT code for the band gap and the permittivities, and pydefect 0.10.1 for the correction", "known_error": "Seven anion vacancies' levels were 0.2 eV from measured ones on average; those tests had no larger supercell and no relaxation in the hybrid."}, "notes": ["An element's sites are numbered in the order in which the structure lists them.", "The remaining notes are on the crystal's structure and ground state.", "Without spin–orbit coupling, a narrow gap in r²SCAN+rVV10 of a compound of Sb, Te, Hg or Tl can be too wide as well as too narrow."], "caution": "Some of these results are doubtful; see the notes after them.", "values": {"host_band_gap_eV": 0.94, "stable_charges": null, "transition_levels": [{"charges": "+2/0", "above_valence_band_eV": null, "below_conduction_band_eV": null}]}, "structure": {"cell": {"a": 8.486, "c": 31.159}, "sites": [["Sc", "6c", 0, 0, 0.3897], ["Sb", "18h", 0.166, 0.834, 0.9348], ["Te", "3a", 0, 0, 0], ["Te", "6c", 0, 0, 0.2133], ["Te", "9e", 0.5, 0, 0], ["Te", "18h", 0.1575, 0.8425, 0.5524]], "relaxed_in": "r²SCAN+rVV10", "starting_structure": "an ordered model of a disordered alloy, made by putting other elements into a structure from the Materials Project or the Crystallography Open Database and relaxing it with the learned potential PET-OMat"}, "ground_state": {"method": "r²SCAN+rVV10", "program": "our DFT code", "energy_above_hull_meV_per_atom": 8, "magnetic_order": "none"}, "notes_on_the_results": {"notes": ["Charges from +2 to 0 were calculated, in a supercell of 60 atoms whose images lie 11.5 Å apart. There, at one mean-value k-point, away from Γ, VASP relaxed 21 defect structures with PBEsol, and then, with r²SCAN+rVV10, the best at each charge that the defect held. A relaxation stops, often at its first step in the second functional, once it is predicted to gain under 4 meV more in the first or 8 meV in the second, and that gain is counted. One that runs out of steps may have up to 50 meV left. The size correction (after Kumagai and Oba) uses a static permittivity of 17 to 76 by axis. Each of three sites of Te had its own search through the charges. The numbers here are for the site Te2, on which the defect costs least in r²SCAN+rVV10, to within 0.1 eV, in mid-gap. Of the four sites that Te has, only three were calculated.", "VASP then relaxed the perfect cell and two of the defect's structures in DD-RSH-CAM, on the same lattice but without dispersion forces. The perfect cell's atoms moved by up to 0.07 Å, which gained 0.11 eV, and the defect's structures were given the same moves beforehand. The valence-band top is the perfect cell's highest level, moved by r²SCAN's step from its k-point to the true top. The gap of 0.94 eV is DD-RSH-CAM's by our DFT code on r²SCAN's structure, plus the 0.04 eV by which relaxing widened it at the cell's k-point. These values leave out spin–orbit coupling, which narrows the ground state's gap by 0.08 eV. DD-RSH-CAM's share of exact exchange falls from 100% at short range to 5% at long range, which is the inverse of the crystal's electronic permittivity, and is half way between at 0.4 Å.", "With r²SCAN+rVV10, VASP also relaxed the states that are stable or nearly so in a larger supercell, of 120 atoms whose images lie 16.6 Å apart, and corrected them likewise. That changed their energies by −0.04 eV at +2 and −0.01 eV at 0. DD-RSH-CAM wasn't run in that cell, and its energies at those charges are given the same changes.", "As the Fermi level rises through the gap, the defect's charge seems to go from +2 to 0. (+2/0) isn't settled: at a charge of +1, not every starting structure settled in the search for a distortion that traps its electron. Whatever that state's energy, the charges +2 and 0 cross 0.64 eV above the valence-band top and 0.29 eV below the conduction-band bottom. The charge of 0 may not be stable at all, since the state at a charge of +1 may lie lower. No negative state was found to be stable in the gap.", "Counting from the valence-band top, the study from r²SCAN+rVV10's energies, in HSE06's gap of 1.0 eV, has (+2/0) unsettled at 0.57 eV.", "At a charge of +2, its 3 nearest Sb (at first 2.98 Å away) move about 0.25 Å outwards. At a charge of 0, its 3 nearest Sb (at first 2.98 Å away) move by up to 0.2 Å outwards and 0.1 Å inwards.", "The defect's own relaxation in DD-RSH-CAM gained 0.03 eV at +2 and 0.03 eV at 0.", "No run was made at a negative charge, since the search stops where PBEsol shows no level of the defect's own for more electrons, so such a state isn't ruled out. Not every starting structure settled in the search for a distortion that traps an electron at a charge of +2, so a lower state at a charge of +1 may have been missed.", "The levels on the other sites are only for information, and are from r²SCAN+rVV10's energies in the first supercell, counted from HSE06's valence-band top. On Te1 it costs 0.10 eV more in mid-gap, and has (+2/0) at 0.61 eV. On Te3 it costs 1.11 eV more in mid-gap, and has (+2/0) at 0.46 eV.", "The study in r²SCAN has these doubts, which the hybrid hasn't tested. With the Fermi level at the conduction-band bottom, Sb on Te's site and a distant vacancy of Sb together cost 2.1 eV less, so there this vacancy may turn into such a pair."]}, "run_times": {"this_property": ["Our DFT code, r²SCAN DFPT permittivity and Born charges with their ground state (20 atoms, 108 k-points, 256-point k-mesh for the density and further k-points of its own for the field's response): 7.1 min on 16 vCPUs (AMD EPYC).", "Our DFT code, RPA@r²SCAN dielectric matrix at one q-point with its ground state (20 atoms, 1 k-point, 2,702 empty bands, 100 eV screening cutoff): 66 s on 16 vCPUs (AMD EPYC).", "Our DFT code, DD-RSH-CAM single point (20 atoms, 25 k-points): 2.6 min on 16 vCPUs (AMD EPYC).", "Our DFT code, DD-RSH-CAM's screened stand-in single point with band energies (20 atoms, 25 k-points, bands at 4 k-points): 3.3 min on 32 vCPUs (AMD EPYC).", "Our DFT code, r²SCAN single point (20 atoms, 16 k-points): 10 s on 4 vCPUs (AMD EPYC).", "Our DFT code, r²SCAN single point (20 atoms, 108 k-points): 12 s on 16 vCPUs (AMD EPYC).", "Our DFT code, r²SCAN single point with band energies, 2 runs (20 atoms, 49 k-points): 12 s (bands at 19 k-points) and 15 s (bands at 39 k-points) on 16 vCPUs (AMD EPYC).", "Our DFT code, r²SCAN single point with band energies (20 atoms, 36 k-points, bands at 4 k-points): 14 s on 4 vCPUs (AMD EPYC).", "Our DFT code, HSE06 single point with band energies (20 atoms, 25 k-points, bands at 4 k-points): 2.4 min on 32 vCPUs (AMD EPYC).", "Our DFT code, r²SCAN DFPT Γ-point phonons, permittivity and Born charges with their ground state (20 atoms, 49 k-points, 196-point k-mesh for the density and further k-points of its own for the field's response): 9.3 min on 16 vCPUs (AMD EPYC).", "pydefect, finite-size charge corrections, 19 runs: 1 to 3 s each on 4 vCPUs (AMD EPYC), summing to 55 s.", "Its runs, timed or not, include those on the perfect crystal, and the semilocal search for the defect's structures."]}}